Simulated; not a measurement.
{"formula": "Ca3Rh2H12", "space_group": "P-3m1", "property": "band gap", "method": {"name": "HSE06, without phonons or spin–orbit coupling, but for the values that name the coupling", "program": "dft", "known_error": "In our tests on 13 compounds of Ru, Rh or Os without moments, to which it gave under 2.3 eV, HSE06's gap was always wider than the measured one, by 0.35 eV on average."}, "notes": ["If this gap lies between the filled and the empty d levels of Rh, excitations within that shell can absorb light far below it.", "HSE06's band edges were sought on its k-mesh, at points where the ground state's bands lie at or near their edges, and where its own levels pointed to a narrower gap. So a place that symmetry doesn't fix is usually taken from those bands, and is only rough.", "Coordinates of k are in the reciprocal axes of the conventional cell."], "structure": {"cell": {"a": 4.905, "c": 8.162}, "sites": [["Ca", "1a", 0, 0, 0], ["Ca", "2d", "1/3", "2/3", 0.3625], ["Rh", "2d", "1/3", "2/3", 0.748], ["H", "6i", 0.1739, 0.8261, 0.632], ["H", "6i", 0.4887, 0.5113, 0.8681]], "relaxed_in": "r²SCAN", "starting_structure": "a guess, made by putting other elements into another crystal's structure, and relaxing or resizing it with learned potentials"}, "values": {"band_gap_eV": 3.86, "gap_type": "indirect", "valence_top_at": "A", "conduction_bottom_at": "near k = (0, 0.45, 0.17)", "least_direct_gap_eV": 4.15, "least_direct_gap_at": "M", "band_gap_with_spin_orbit_eV": 3.8}, "ground_state": {"method": "r²SCAN", "program": "dft", "energy_above_hull_meV_per_atom": 0, "band_gap_eV": 3.18, "magnetic_order": "none"}, "notes_on_the_results": {"notes": ["The gap with spin–orbit coupling is HSE06's, less the 0.06 eV that the coupling takes from the gap in r²SCAN on this structure.", "The remaining notes are on the crystal's structure and ground state.", "The crystal's relaxation began in space group C2 with 17 atoms in the primitive cell, and ended within 0.03 Å of the higher symmetry of space group P-3m1."]}, "run_times": {"this_property": ["HSE06 single point with band energies (17 atoms, 36 k-points, bands at 6 k-points): 32 s on 16 vCPUs (AMD EPYC).", "r²SCAN+SOC single point with band energies (17 atoms, 64 k-points, with a search for the band edges over many further k-points): 13 s on 16 vCPUs (AMD EPYC).", "Together these used 12 vCPU-minutes.", "Of these, the runs added for a study of the band edges with spin–orbit coupling (methods run: r²SCAN+SOC) used 3.5 vCPU-minutes.", "A calculation may also rest on runs that weren't added for it."]}}